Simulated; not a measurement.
{"subject": "A step of wet etching: the Si–Si bond of SiH(OH)₂–SiH₃, attacked in water by H₂O₂ with HCl, as an oxidant, with 3 further water molecules", "context": "The cluster is a free molecule that stands for one site of silicon, with no lattice to hold it. The etchant is met in the SC-2 clean. Clusters and etchants are crossed systematically, so this needn't be a workable etch, and one step's rate isn't a film's etch rate.", "cluster_smiles": "O[SiH:1](O)[SiH3:2]", "etchant_smiles": "[OH:3][OH:4].Cl", "numbered_atoms": "1 is the centre, 2 leaves it, and 3 or an atom like it attacks, and parts from 4. Protons on N, O, S and halogens are free to move, so the names are of the starting forms.", "total_charge": 0, "method": {"search": "A learned potential (OrbMol-v2), with a correction for the solvent that we fitted to DFT, searched at random for the complexes, intermediates and saddles, with protons passing directly or by way of the other molecules. It kept only paths on which the named etchant breaks the named bond, though a water may bind the centre too, and which leave the cluster's other bonds whole. So an attack by another of the molecules, on another bond or on a capping group may be faster. Most of that search ran on a quicker network that we taught to copy the potential, which then refined the lowest. All structures are closed shells, so no path by way of radicals, or of the solid's own electrons and holes, was searched.", "structures_and_vibrations": "B3LYP-D4 in PySCF, in a C-PCM continuum of water with SMD's radii (but at least 2 Å for metals), then converged the lowest candidates, followed each saddle downhill to both its ends by relaxations in short steps, and gave the vibrations, by differences of its forces. Its basis is def2-SVP on H to F, and def2-TZVP on heavier atoms without the main groups' f functions, with diffuse functions on N, chalcogens and halogens. Every structure, vibration and energy here is from DFT or beyond. ", "energies": "Final energies are single points by PySCF, in the def2-TZVPD basis with density fitting, in SMD's continuum of water at 25 °C, with SMD18's radii for Br and I and at least 2 Å for each metal. Elements past Kr have def2's scalar-relativistic core potentials, and there is no other relativity, no spin–orbit coupling and no counterpoise correction. The second continuum is C-PCM, with 1.2 times the van der Waals radii (1.32 Å for H, and at least 2.4 Å for metals) and no surface tensions. The values in a vacuum are on the same structures. There most ions with two or more negative charges don't bind their last electrons, which only the basis holds in. CCSD(T) is a composite estimate of its basis limit in a vacuum, with ωB97M-V's solvation energy added: Hartree–Fock in quadruple zeta, MP2's correlation extrapolated from triple and quadruple zeta (both by PySCF), and Psi4's DLPNO-CCSD(T) less its local MP2 in triple zeta, with its normal cut-offs, but for a tight one on pairs and looser ones on triples. The bases are jun-cc-pV(n+d)Z for H, B to F and Al to Cl, cc-pwCVnZ for the d block, and aug-cc-pwCVnZ less its highest diffuse shell for the heavier p block, with core potentials from Cu on. The d block's outer cores and the heavier p block's d shells are correlated, and other cores are frozen. On 14 small reactions of ours, the local approximation was 0.014 eV (0.6% of their mean size) from canonical CCSD(T) on average, and at most 0.04 eV (3%), and bound every complex a little too weakly.", "charges_and_bond_orders": "Charges, Wiberg's bond orders (both in intrinsic atomic orbitals) and frontier levels are ωB97M-V's in SMD. Atoms are numbered by their lines in that point's own structure, and angles are in degrees.", "free_energies": "A free energy adds to each method's energy the zero-point and thermal terms of a rigid rotor and harmonic oscillator, with Grimme's free-rotor entropy for soft modes, at 1 mol/L. Each state is the lowest arrangement that was found for it, with no symmetry number or entropy of conformers, so values are for one bond. Changes of conformer and of hydrogen bonds, the moves of protons away from an intermediate's centre or within the reactants' and products' complexes, and a metal's uptake of water are all taken to be fast.", "barriers_and_rates": "The barrier is the largest rise in free energy along the path, from the separate reactants, their complex, or any intermediate that is reached before that rise's top. B3LYP-D4, with estimated thermal terms, judges which minima off the path are so reached. But where such a minimum seemed deep enough to raise the barrier, and its way in lay within about 30 kJ/mol of that top, ωB97M-V at 25 °C settles it for all methods. Every method's barrier is along the path that is lowest by ωB97M-V, which needn't be its own lowest. Rates are Eyring's, with no tunnelling or recrossing. The continuum is that of pure water at 25 °C at every temperature, which is a rough stand-in for a hot or concentrated bath, and its own entropy is counted in the energy. Bringing molecules together costs a gas's entropy here, so a barrier from the separate reactants probably grows too fast with temperature, by roughly 15 kJ/mol in 100 K, and these rates give no reliable activation energy."}, "known_errors": "These calculations missed their check against measurements, in every method. On 31 measured rates of molecules in water, ωB97M-V's barriers are 13 kJ/mol (17%) off on average, which is over a hundredfold in rate. It orders 49 of 53 clearly different pairs of molecules' rates rightly, but its differences are about as far off as the measured ones are large. Against 19 etch rates of Si, Ge and their compounds, each taken as one site's barrier, it's 27 kJ/mol (30%) off, and orders only 16 of 21 clear pairs rightly, so it doesn't predict selectivities. Its 22 activation energies are 30 kJ/mol (51%) too low on average. No molecule tested an oxidation, fluoride's attack on Si, or any bond of Si or Ge but Si–O, and nothing tested HfO₂, ZrO₂, a low-k film or any III–V compound but AlN. For Si–Si and Si–H bonds, ωB97M-V's barriers are 4 kJ/mol (5%) off on average against five etch rates of silicon, in baths with no oxidant. In our oxidations by peroxides, ωB97M-V is on average 14 kJ/mol (about 12% of the barrier) above CCSD(T) at 100 highest saddles whose O–O is over 1.7 Å, by up to 49, but on average level with it at 292 shorter ones. So a barrier with a long O–O is probably too high, and its choice between two mechanisms with unlike O–O lengths is unreliable. The products' complex is the lowest oxidised form that was found, which may lie further steps beyond the last saddle. In our own tests, three new searches in place of the one, with an earlier and less thorough way of following them up, moved 102 barriers by 4 kJ/mol (6%) on average, 13 of them by over 10, and by at most 26. Converging and vibrating the structures again in a triple-zeta basis on every atom moved 21 smaller cases' barriers by 1.2 kJ/mol (1.4%) on average, and by at most 4. The forces leave out the grid's response. Adding it, on a finer grid, moved 34 structures' free energies by 0.3 kJ/mol on average (0.4% of a typical barrier), and by at most 3.", "separate_reactants": {"about": "The zero of every level is the cluster alone at 1 mol/L, and the etchant together with its waters at 1 mol/L, each in the continuum. That leaves out the coming together of Cl⁻, H₃O⁺ and H₂O₂ from a dilute bath, whose free energy is +42 kJ/mol by ωB97M-V at 1 mol/L, from three waters round each.", "cluster": {"centre": "Si2", "centre's_charge": 1.24, "centre's_neighbours": [{"atoms": "Si2–Si4", "group": "SiH₃, which leaves", "length_ang": 2.342, "bond_order": 0.96, "charge": 0.35}, {"atoms": "Si2–O1", "group": "OH", "length_ang": 1.658, "bond_order": 0.75, "charge": -0.92, "hydrogen_bonds_accepted": 0, "angle_from_the_leaving_atom": 106}, {"atoms": "Si2–O3", "group": "OH", "length_ang": 1.658, "bond_order": 0.75, "charge": -0.92, "hydrogen_bonds_accepted": 0, "angle_from_the_leaving_atom": 106}, {"atoms": "Si2–H6", "group": "H", "length_ang": 1.486, "bond_order": 0.87, "charge": -0.21, "angle_from_the_leaving_atom": 115}], "highest_filled_eV": -10.141, "lowest_empty_eV": 0.832}, "etchant_with_its_waters": {"molecules": "H₂O₂ + Cl⁻ + H₃O⁺ + 2 H₂O", "highest_filled_eV": -9.955}}, "mechanism": "oxidation in several steps", "lowest_path_found": [{"point": "the reactants' complex", "molecules": "Si₂H₆O₂ + H₂O₂ + Cl⁻ + H₃O⁺ + 2 H₂O", "free_energy_at_25_C_kJ_per_mol": {"ωB97M-V": 10.3, "PBE0-D3(BJ)": 2.6, "r²SCAN-D4": 3.4, "LC-ωPBE-D3(BJ)": 8.3, "CCSD(T)": 11.5, "ωB97M-V in C-PCM": 10.1}, "energy_without_thermal_terms_by_ωB97M-V_kJ_per_mol": -48.1, "centre": "Si2", "centre's_charge": 1.21, "centre's_neighbours": [{"atoms": "Si2–Si4", "group": "SiH₃, which leaves", "length_ang": 2.348, "bond_order": 0.95, "charge": 0.34}, {"atoms": "Si2–O1", "group": "OH", "length_ang": 1.68, "bond_order": 0.7, "charge": -0.87, "hydrogen_bonds_accepted": 1, "angle_from_the_leaving_atom": 106}, {"atoms": "Si2–O3", "group": "OH", "length_ang": 1.655, "bond_order": 0.76, "charge": -0.88, "hydrogen_bonds_accepted": 1, "angle_from_the_leaving_atom": 112}, {"atoms": "Si2–H12", "group": "H", "length_ang": 1.48, "bond_order": 0.9, "charge": -0.17, "angle_from_the_leaving_atom": 115}]}, {"point": "saddle 1", "what": "Between the two ends of its descents, Si2–O6 forms, H18 moves from O6 to O9 and H20 moves from O8 to O1.", "unstable_mode_per_cm": "490i", "that_mode_mostly_changes": ["O6–H18", "O9–H18"], "free_energy_at_25_C_kJ_per_mol": {"ωB97M-V": 54.9, "PBE0-D3(BJ)": 52.7, "r²SCAN-D4": 46.8, "LC-ωPBE-D3(BJ)": 53.6, "CCSD(T)": 61.2, "ωB97M-V in C-PCM": 49.2}, "energy_without_thermal_terms_by_ωB97M-V_kJ_per_mol": 4.4, "centre": "Si2", "centre's_charge": 1.16, "centre's_neighbours": [{"atoms": "Si2–Si4", "group": "SiH₃, which leaves", "length_ang": 2.346, "bond_order": 0.94, "charge": 0.35}, {"atoms": "Si2–O1", "group": "OH₂", "length_ang": 1.927, "bond_order": 0.4, "charge": -0.71, "hydrogen_bonds_accepted": 0, "angle_from_the_leaving_atom": 90}, {"atoms": "Si2–O3", "group": "OH", "length_ang": 1.667, "bond_order": 0.72, "charge": -0.88, "hydrogen_bonds_accepted": 1, "angle_from_the_leaving_atom": 120}, {"atoms": "Si2–O6", "group": "O(O)", "length_ang": 1.913, "bond_order": 0.41, "charge": -0.43, "hydrogen_bonds_accepted": 1, "angle_from_the_leaving_atom": 94}, {"atoms": "Si2–H12", "group": "H", "length_ang": 1.477, "bond_order": 0.87, "charge": -0.18, "angle_from_the_leaving_atom": 123}], "other_changing_bonds": [{"atoms": "O1–H20", "length_ang": 1.036, "bond_order": 0.63}, {"atoms": "O6–H18", "length_ang": 1.212, "bond_order": 0.41}, {"atoms": "O8–H20", "length_ang": 1.509, "bond_order": 0.2}, {"atoms": "O9–H18", "length_ang": 1.207, "bond_order": 0.42}]}, {"point": "intermediate 1", "what": "an adduct", "molecules": "Si₂H₈O₄ + Cl⁻ + H₃O⁺ + 2 H₂O", "free_energy_at_25_C_kJ_per_mol": {"ωB97M-V": 38.6, "PBE0-D3(BJ)": 39.3, "r²SCAN-D4": 33.9, "LC-ωPBE-D3(BJ)": 42.1, "CCSD(T)": 40.3, "ωB97M-V in C-PCM": 35.1}, "energy_without_thermal_terms_by_ωB97M-V_kJ_per_mol": -16.5, "centre": "Si2", "centre's_charge": 1.2, "centre's_neighbours": [{"atoms": "Si2–Si4", "group": "SiH₃, which leaves", "length_ang": 2.357, "bond_order": 0.91, "charge": 0.33}, {"atoms": "Si2–O1", "group": "OH₂", "length_ang": 2.025, "bond_order": 0.33, "charge": -0.72, "hydrogen_bonds_accepted": 0, "angle_from_the_leaving_atom": 86}, {"atoms": "Si2–O3", "group": "OH", "length_ang": 1.701, "bond_order": 0.66, "charge": -0.85, "hydrogen_bonds_accepted": 1, "angle_from_the_leaving_atom": 120}, {"atoms": "Si2–O6", "group": "O(O)", "length_ang": 1.759, "bond_order": 0.58, "charge": -0.57, "hydrogen_bonds_accepted": 0, "angle_from_the_leaving_atom": 90}, {"atoms": "Si2–H12", "group": "H", "length_ang": 1.477, "bond_order": 0.86, "charge": -0.2, "angle_from_the_leaving_atom": 124}], "imaginary_modes_counted_as_real_per_cm": ["11i"]}, {"point": "saddle 2", "what": "Between the two ends of its descents, Si4–O6 forms, Si2–Si4 breaks, O5–O6 breaks and H13 moves from O3 to O5.", "unstable_mode_per_cm": "468i", "that_mode_mostly_changes": ["O5–O6", "Si4–O6"], "free_energy_at_25_C_kJ_per_mol": {"ωB97M-V": 93.3, "PBE0-D3(BJ)": 75.2, "r²SCAN-D4": 43.5, "LC-ωPBE-D3(BJ)": 111.7, "CCSD(T)": 81.5, "ωB97M-V in C-PCM": 89.2}, "energy_without_thermal_terms_by_ωB97M-V_kJ_per_mol": 37.9, "centre": "Si2", "centre's_charge": 1.35, "centre's_neighbours": [{"atoms": "Si2–Si4", "group": "SiH₃, which leaves", "length_ang": 2.47, "bond_order": 0.67, "charge": 0.3}, {"atoms": "Si2–O1", "group": "OH", "length_ang": 1.694, "bond_order": 0.65, "charge": -0.86, "hydrogen_bonds_accepted": 1, "angle_from_the_leaving_atom": 100}, {"atoms": "Si2–O3", "group": "OH₂", "length_ang": 1.826, "bond_order": 0.44, "charge": -0.73, "hydrogen_bonds_accepted": 0, "angle_from_the_leaving_atom": 162}, {"atoms": "Si2–O6", "group": "O(O)", "length_ang": 1.688, "bond_order": 0.71, "charge": -0.58, "hydrogen_bonds_accepted": 0, "angle_from_the_leaving_atom": 72}, {"atoms": "Si2–H12", "group": "H", "length_ang": 1.485, "bond_order": 0.82, "charge": -0.22, "angle_from_the_leaving_atom": 96}], "other_changing_bonds": [{"atoms": "Si4–O6", "length_ang": 2.528, "bond_order": 0.16}, {"atoms": "O5–O6", "length_ang": 1.643, "bond_order": 0.78}]}, {"point": "the products' complex", "molecules": "Si₂H₆O₃ + Cl⁻ + H₃O⁺ + 3 H₂O", "free_energy_at_25_C_kJ_per_mol": {"ωB97M-V": -546.1, "PBE0-D3(BJ)": -527.3, "r²SCAN-D4": -541.4, "LC-ωPBE-D3(BJ)": -535.0, "CCSD(T)": -554.1, "ωB97M-V in C-PCM": -549.0}, "energy_without_thermal_terms_by_ωB97M-V_kJ_per_mol": -608.9, "centre": "Si2", "centre's_charge": 1.69, "centre's_neighbours": [{"atoms": "Si2–Si4", "group": "SiH₃(O), which leaves", "length_ang": 3.199, "bond_order": 0, "charge": 1.04}, {"atoms": "Si2–O1", "group": "OH", "length_ang": 1.652, "bond_order": 0.71, "charge": -0.89, "hydrogen_bonds_accepted": 1}, {"atoms": "Si2–O3", "group": "OH", "length_ang": 1.631, "bond_order": 0.79, "charge": -0.93, "hydrogen_bonds_accepted": 0}, {"atoms": "Si2–O5", "group": "O(Si)", "length_ang": 1.624, "bond_order": 0.73, "charge": -1.02, "hydrogen_bonds_accepted": 0}, {"atoms": "Si2–H12", "group": "H", "length_ang": 1.469, "bond_order": 0.85, "charge": -0.21}]}], "barrier": {"at_25_C_kJ_per_mol": {"ωB97M-V": 93.3, "PBE0-D3(BJ)": 75.2, "r²SCAN-D4": 46.8, "LC-ωPBE-D3(BJ)": 111.7, "CCSD(T)": 81.5, "ωB97M-V in C-PCM": 89.2}, "range_over_the_methods_kJ_per_mol": 64.9, "that_range_as_percent_of_ωB97M-V's_barrier": 70, "by_ωB97M-V_it_runs": "from the separate reactants to saddle 2", "its_parts_by_ωB97M-V_kJ_per_mol": {"energy_in_a_vacuum": 42.0, "the_continuum": -4.0, "zero_point_energy": 1.9, "thermal_enthalpy": -1.6, "minus_T_times_entropy": 55.1}, "the_same_rise_by_the_structures'_B3LYP-D4_kJ_per_mol": 72.1}, "rates": [{"celsius": 25, "barrier_by_ωB97M-V_kJ_per_mol": 93.3, "log10_of_the_rate_per_second_with_1_mol_per_L_of_etchant_with_its_parts_together": {"ωB97M-V": -3.6, "PBE0-D3(BJ)": -0.4, "r²SCAN-D4": 4.6, "LC-ωPBE-D3(BJ)": -6.8, "CCSD(T)": -1.5, "ωB97M-V in C-PCM": -2.8}}, {"celsius": 80, "barrier_by_ωB97M-V_kJ_per_mol": 103.9, "log10_of_the_rate_per_second_with_1_mol_per_L_of_etchant_with_its_parts_together": {"ωB97M-V": -2.5, "PBE0-D3(BJ)": 0.2, "r²SCAN-D4": 4.4, "LC-ωPBE-D3(BJ)": -5.2, "CCSD(T)": -0.7, "ωB97M-V in C-PCM": -1.9}}], "net_reaction": {"about": "That bond's reaction with the neutral reagent, between separate molecules in the continuum with no explicit water, each at 1 mol/L but for water, which is pure. The path's own products may differ from these, as by taking up water. Against eight measured equilibria, ωB97M-V's net reactions are 28 kJ/mol (109%) too favourable for the four in which HF replaces a borate's OH, and 6 (47%) off on average for the rest.", "smiles": "OO + O[SiH](O)[SiH3] >> O + O[SiH](O)O[SiH3]", "free_energy_at_25_C_kJ_per_mol": {"ωB97M-V": -549.2, "PBE0-D3(BJ)": -523.3, "r²SCAN-D4": -539.3, "LC-ωPBE-D3(BJ)": -536.9, "CCSD(T)": -559.4, "ωB97M-V in C-PCM": -551.4}, "energy_without_thermal_terms_by_ωB97M-V_kJ_per_mol": -567.7}, "other_saddles_or_held_points": {"about": "These are the structures' own B3LYP-D4 energies, with no thermal terms, above the reactants' complex. None is on the paths above.", "list": [{"between": ["an adduct", "a side reaction's product"], "is_a_saddle": true, "energy_kJ_per_mol": 57.5, "changing_bonds_ang": ["O–Si 2.05", "O–H 1.19", "O–H 1.22"]}]}, "starts_in_the_search": 8304, "series": ["Si–SiH₃, with H or OH on the centre, in which what changes is the number of OH groups on the centre", "SiH(OH)₂–SiH₃ with each etchant"], "structures_ang": {"the separate cluster": ["O -0.580 -1.739 -0.447", "Si -0.658 -0.163 0.062", "O -0.784 -0.036 1.710", "Si 1.394 0.815 -0.506", "H -1.400 -2.255 -0.507", "H -1.851 0.473 -0.554", "H -1.647 -0.178 2.130", "H 1.439 2.221 -0.027", "H 2.509 0.057 0.121", "H 1.578 0.806 -1.981"], "the reactants' complex": ["O 1.198 -0.433 -2.036", "Si 0.914 -1.751 -1.034", "O 0.997 -1.242 0.539", "Si -1.221 -2.557 -1.586", "O 2.525 0.878 1.343", "O 1.638 2.002 1.205", "Cl -1.696 -0.764 1.856", "O -2.028 1.349 -0.402", "O 0.368 1.861 -1.035", "O -0.067 1.578 3.154", "H 2.079 -0.329 -2.433", "H 2.027 -2.702 -1.250", "H 0.136 -1.087 1.018", "H -2.187 -1.433 -1.675", "H -1.697 -3.550 -0.591", "H -1.138 -3.216 -2.918", "H 1.983 0.110 1.018", "H 0.986 1.891 1.971", "H -0.629 1.670 -0.791", "H -1.986 0.661 0.310", "H 0.708 1.030 -1.490", "H -2.479 0.915 -1.144", "H 0.880 1.935 -0.151", "H -0.663 2.327 3.315", "H -0.646 0.858 2.807"], "saddle 1": ["O 0.297 0.231 -2.156", "Si -0.175 -0.612 -0.490", "O 0.012 0.758 0.443", "Si 1.612 -2.112 -0.734", "O -0.058 -1.325 2.221", "O -0.885 -1.492 1.054", "Cl 2.182 2.894 0.235", "O 2.527 1.429 -2.418", "O -3.041 -0.698 1.803", "O -2.249 1.775 1.673", "H 3.256 0.791 -2.355", "H -1.510 -0.858 -1.073", "H 0.723 1.435 0.276", "H 2.840 -1.393 -1.166", "H 1.908 -2.858 0.513", "H 1.257 -3.091 -1.797", "H 0.150 -0.366 2.179", "H -1.984 -1.145 1.428", "H -0.385 0.783 -2.577", "H 1.209 0.703 -2.292", "H 2.554 1.946 -1.568", "H -3.210 -0.978 2.719", "H -2.873 0.303 1.822", "H -1.413 1.540 1.204", "H -2.742 2.339 1.056"], "intermediate 1": ["O 0.813 0.576 -0.873", "Si 0.722 -1.422 -0.557", "O -0.036 -1.042 0.917", "Si -0.556 -1.505 -2.536", "O 1.388 -3.666 0.719", "O 0.610 -3.172 -0.418", "Cl 2.793 2.076 0.919", "O -1.475 2.010 -0.728", "O -1.423 2.581 1.950", "O 0.471 0.969 2.427", "H -0.023 1.115 -0.819", "H 2.195 -1.318 -0.520", "H -0.341 -1.815 1.419", "H -1.606 -0.450 -2.522", "H 0.329 -1.244 -3.705", "H -1.223 -2.815 -2.752", "H 2.129 -4.116 0.275", "H -2.254 2.341 2.389", "H 1.503 1.070 -0.347", "H -2.206 1.455 -1.047", "H -1.471 2.784 -1.315", "H -1.571 2.425 0.985", "H 1.292 1.385 1.997", "H 0.255 0.143 1.858", "H -0.316 1.636 2.283"], "saddle 2": ["O 1.175 0.806 -0.621", "Si 1.344 -0.864 -0.394", "O 0.975 -0.685 1.385", "Si 1.287 -1.633 -2.740", "O -0.943 -2.138 0.741", "O 0.007 -1.879 -0.575", "Cl -1.267 3.175 2.407", "O -1.192 1.816 -0.197", "O -2.792 -0.223 -0.139", "O 1.244 1.409 2.801", "H -0.255 1.450 -0.343", "H 2.746 -1.274 -0.124", "H 0.105 -1.151 1.562", "H 0.038 -1.371 -3.510", "H 2.378 -0.906 -3.468", "H 1.605 -3.083 -2.871", "H -1.690 -1.555 0.466", "H -3.151 -0.426 -1.019", "H 1.461 1.164 -1.477", "H -1.221 2.286 0.715", "H -1.839 1.027 -0.173", "H -3.569 -0.076 0.427", "H 2.012 1.932 2.520", "H 1.079 0.185 1.930", "H 0.465 2.014 2.698"], "the products' complex": ["O -0.587 1.017 -0.980", "Si 0.857 1.087 -1.780", "O 2.060 1.531 -0.772", "Si 1.284 -2.013 -2.443", "O 1.079 -0.382 -2.436", "O 0.627 -1.827 1.503", "Cl 1.834 0.939 2.250", "O -0.889 2.198 1.399", "O -1.476 -1.116 0.260", "O -2.704 0.239 2.044", "H -1.160 -0.361 -0.331", "H 0.823 2.065 -2.876", "H 2.030 1.295 0.191", "H -0.041 -2.677 -2.412", "H 2.005 -2.387 -3.681", "H 2.073 -2.432 -1.258", "H -3.618 0.477 1.819", "H 1.065 -0.974 1.754", "H -0.029 1.902 1.789", "H -0.726 1.602 -0.185", "H -0.938 3.154 1.553", "H -0.623 -1.456 0.743", "H -2.047 -0.648 0.982", "H -2.173 1.063 1.917", "H 1.274 -2.294 0.950"]}, "run_times": ["search by a learned potential (OrbMol-v2) plus a model of solvation (25 atoms): 919 s on 32 vCPUs (AMD EPYC).", "convergence of saddles, with the descents to their ends, by B3LYP-D4 in C-PCM water, in PySCF, 4 runs (25 atoms): 573 to 1,743 s each on 8 vCPUs (AMD EPYC).", "relaxation of the lowest candidates by B3LYP-D4 in C-PCM water, in PySCF, 3 runs (25 atoms): 460 to 607 s each on 8 vCPUs (AMD EPYC, Intel Xeon).", "vibrations by B3LYP-D4 in C-PCM water, in PySCF, 5 runs (25 atoms): 587 to 1,166 s each on 16 vCPUs (AMD EPYC, Intel Xeon).", "def2-TZVPD single points in PySCF, in four functionals in SMD water, and in ωB97M-V also in C-PCM and a vacuum, 12 runs (3 to 25 atoms): 18 to 1,212 s each on 4 vCPUs (AMD EPYC).", "search by a learned potential (OrbMol-v2) plus a model of solvation, 3 runs (3 to 10 atoms): 10 to 215 s each on 4 vCPUs (AMD EPYC).", "relaxation of the lowest candidates by B3LYP-D4 in C-PCM water, in PySCF, 5 runs (3 to 15 atoms): 17 to 183 s each on 4 vCPUs (AMD EPYC).", "vibrations by B3LYP-D4 in C-PCM water, in PySCF, 5 runs (3 to 15 atoms): 7 to 344 s each on 4 vCPUs (AMD EPYC).", "search by a learned potential (OrbMol-v2) plus a model of solvation, 2 runs (11 to 15 atoms): 52 to 351 s each on 16 vCPUs (AMD EPYC)."]}